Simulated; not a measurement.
{"subject": "Diffusion of C as an interstitial along the coincidence interface of Pnma NiSi(010) with Ta-terminated WC-type TaN(0001)", "series": ["Interstitials diffusing along the coincidence interface of Pnma NiSi(010) with Ta-terminated WC-type TaN(0001), in which the moving element changes", "Diffusion of C as an interstitial along interfaces of NiSi (MnP type), in which the liner or cap changes"], "method": "Plane-wave PAW r²SCAN, at a cutoff of 510 eV, with no spin–orbit coupling, zero-point energy, tunnelling or entropy. The periodic cell has 277 sites and one defect, 7.6 Å from its images. Its size is fixed, as are the atoms at its second interface, 12.4 Å away through the NiSi and 10.9 Å on the other side. The perfect crystal's cell has 96 sites, and meshes that are about as dense. A learned potential proposed the defect's forms and the hops between them, some of several atoms at once, from 4.5 Å into the NiSi, where heights are negative, to 1.0 Å beyond the interface. The guest wasn't tried on the sites of the TaN or inside that, where it may lie lower. An optimiser of ours then relaxed on r²SCAN's forces the forms that might be lowest, and the forms and saddles of the lowest routes, aiming at 0.03 eV/Å, on 3 k-points and with a Gaussian smearing of 0.25 eV. Those runs had no spin. Hops in which atoms pass from site to site in a ring round the cell, or that take an antisite about half its width from the rest of the defect, were left out. Each relaxed hop was traced from end to end, in steps that move no atom by more than about 1 Å, so a short one may have no points but its ends and its top. No frequencies were calculated. Each energy is a single point on 19 k-points, with a search for lower electronic states, extrapolated from a smearing of 0.15 eV. There the program solves a few k-points and interpolates to the rest, and the search's trials take a coarser mesh. The other methods are such single points on r²SCAN's deciding structures, on 19 k-points, scaled to their own volume of NiSi: PBEsol (480 eV, lengths × 0.9978) and RPBE (480 eV, lengths × 1.0162). Lengths, charges and moments are r²SCAN's. A route is a chain of hops that carries C on without end, at least partly along the named direction, and its migration barrier is its highest point over that defect's lowest form. Each migration barrier counts from the lowest state in its own cell, so where the interface binds the mover it can have a higher one than the crystal and still carry more.", "known_errors": "In random cases without a gap, a second search, twice as hard and on another potential, changed the easiest direction's value by 0.03 eV on average (2% of the mean value), and by over 0.1 eV in 4 of 32, and the other direction's by 0.02 eV on average (1% of the mean value), and by over 0.1 eV in 3 of 32. In tests, mostly of metals' grain boundaries, a new search in a cell of about twice the area changed the easiest direction's value by 0.15 eV on average (8% of the mean value), and by over 0.1 eV in 7 of 12, and the other direction's by 0.13 eV on average (6% of the mean value), and by over 0.1 eV in 3 of 11. One ordered boundary or interface at 0 K isn't a real one, which is more disordered and has many routes.", "lab_check": "This sort missed its lab check, of activation energies along wires' interfaces. Differences between liners or caps were off by 0.39 eV, or 128% of their measured size. Real liners and caps are often amorphous, and ours are crystals.", "clean_interface": {"method": "r²SCAN", "surface_cells_of_wire_and_partner": [5, 19], "angle_between_their_shortest_lattice_vectors_deg": 7.4, "wire_strain_percent": 0, "partner_principal_strains_percent": [3.5, -3.0], "wire_thickness_A": 12.4, "partner_thickness_A": 10.9, "wire_atoms_in_a_full_layer": 20, "wire_atoms_added_at_the_interface": 4, "wires_outer_layers": [{"atoms": 24, "spacing_from_the_partners_first_layer_A": 2.2}], "pairs_across_the_interface": {"Ni-N": {"shortest_A": 3.49}, "Ni-Ta": {"shortest_A": 2.49, "within_3.53_A": {"pairs_per_nm2": 27.4, "mean_A": 2.88}}, "Si-N": {"shortest_A": 3.63}, "Si-Ta": {"shortest_A": 2.53, "within_3.37_A": {"pairs_per_nm2": 25.3, "mean_A": 2.79}}}, "work_of_separation_J_m2": 4.55, "parted_face": "The faces keep the interface's own arrangement or number of atoms, so they aren't both perfect.", "work_of_adhesion_against_a_perfect_face_J_m2": 4.51, "work_of_parting_one_layer_within_the_wire_J_m2": 3.08, "found_by": "learned potentials' searches over translations and the number of the wire's formula units, with the lowest forms relaxed in r²SCAN. The orientation and termination were chosen, and the interface was kept sharp.", "antisites": "The clean interface already has Si near a site of the crystal's Ni (1.1 Å from the plane). Sites here are named by their atoms in the clean cell. So a guest or vacancy in such an atom's place is really on the other sublattice, and its binding includes that antisite's removal, while the other element in its place restores the crystal's order."}, "doubts": ["Some of these results are doubtful; see the notes after them."], "in_the_perfect_crystal": [{"defect": "C as an interstitial", "searched": {"PET-MAD": {"starts": 41, "forms": 6, "paths": 120}, "r²SCAN": {"forms": 4, "paths": 4, "further_tops_looked_at": 17}}, "forms": [{"form": "A", "C": {"neighbours_A": {"Si": [1.81, 1.89, 2.32], "Ni": [1.9, 1.93, 1.99]}, "next_atom_beyond_those_A": 2.83, "Voronoi_volume_A3": 8.2, "Bader_charge_e": -2.09}, "over_the_lowest_form_eV": {"r²SCAN": 0.0}}, {"form": "B", "C": {"neighbours_A": {"Si": [1.91, 1.91, 2.12, 2.17], "Ni": [2.02, 2.05]}, "next_atom_beyond_those_A": 3.16, "Voronoi_volume_A3": 9.1, "Bader_charge_e": -2.26}, "atoms_between_sites": ["C", "Ni"], "host_atoms_well_off_their_sites": 1, "over_the_lowest_form_eV": {"r²SCAN": 0.18}}, {"form": "C", "C": {"neighbours_A": {"Ni": [1.83, 1.97], "Si": [1.83, 1.88, 1.96]}, "next_atom_beyond_those_A": 2.87, "Voronoi_volume_A3": 8.4, "Bader_charge_e": -2.24}, "over_the_lowest_form_eV": {"r²SCAN": 0.84}}], "main_hops": [{"hop": 1, "between_forms": ["B", "C"], "atoms_that_move_A": [["C", 1.44], ["Ni", 1.25]], "C_at_the_top": {"neighbours_A": {"Ni": [1.8, 2.0], "Si": [1.8, 1.86]}, "next_atom_beyond_those_A": 2.46, "Voronoi_volume_A3": 9.0, "Bader_charge_e": -1.89}, "top_over_its_two_ends_eV": {"r²SCAN": [0.76, 0.09]}, "top_over_the_lowest_form_eV": {"r²SCAN": 0.93}}, {"hop": 2, "between_forms": ["B", "C"], "atoms_that_move_A": [["C", 1.68], ["Ni", 1.27]], "C_at_the_top": {"neighbours_A": {"Ni": [1.81, 1.89], "Si": [1.83, 1.88]}, "next_atom_beyond_those_A": 2.22, "Voronoi_volume_A3": 8.5, "Bader_charge_e": -2.11}, "top_over_its_two_ends_eV": {"r²SCAN": [0.84, 0.18]}, "top_over_the_lowest_form_eV": {"r²SCAN": 1.02}}], "lowest_route_in_any_direction": {"hops_in_a_repeat": 4, "repeat_A": 5.11, "highest_hop": 2, "migration_barrier_eV": {"r²SCAN": 1.02, "PBEsol": 0.94, "RPBE": 0.9}}}], "at_the_interface": [{"defect": "C as an interstitial", "searched": {"PET-MAD": {"starts": 224, "forms": 95, "paths": 594}, "r²SCAN": {"forms": 13, "paths": 11, "further_tops_looked_at": 7}}, "forms": [{"form": "A", "C": {"height_A": -0.29, "neighbours_A": {"Ni": [1.9, 2.04], "Si": [1.94], "Ta": [2.1, 2.17, 2.39]}, "next_atom_beyond_those_A": 2.75, "Voronoi_volume_A3": 9.1, "Bader_charge_e": -1.79}, "atoms_between_sites": ["C", "Ni", "Si"], "host_atoms_well_off_their_sites": 2, "over_the_lowest_form_eV": {"r²SCAN": 0.0}}, {"form": "B", "C": {"height_A": -0.13, "neighbours_A": {"Si": [1.88], "Ni": [1.88], "Ta": [2.08, 2.11, 2.16]}, "next_atom_beyond_those_A": 2.75, "Voronoi_volume_A3": 9.4, "Bader_charge_e": -1.9}, "over_the_lowest_form_eV": {"r²SCAN": 0.02}}, {"form": "C", "C": {"height_A": -0.09, "neighbours_A": {"Si": [1.84], "Ni": [1.84], "Ta": [2.05, 2.07, 2.24]}, "next_atom_beyond_those_A": 2.73, "Voronoi_volume_A3": 9.8, "Bader_charge_e": -1.96}, "over_the_lowest_form_eV": {"r²SCAN": 0.09}}, {"form": "D", "C": {"height_A": -0.24, "neighbours_A": {"Si": [1.85], "Ni": [1.99, 2.11], "Ta": [2.07, 2.24, 2.27]}, "next_atom_beyond_those_A": 2.88, "Voronoi_volume_A3": 9.6, "Bader_charge_e": -1.94}, "atoms_between_sites": ["C", "Ni", "Si"], "host_atoms_well_off_their_sites": 2, "over_the_lowest_form_eV": {"r²SCAN": 0.14}}, {"form": "E", "C": {"height_A": -0.3, "neighbours_A": {"Si": [1.84], "Ni": [1.85, 2.02], "Ta": [2.1, 2.16, 2.37]}, "next_atom_beyond_those_A": 2.81, "Voronoi_volume_A3": 8.8, "Bader_charge_e": -1.98}, "atoms_between_sites": ["C", "Ni", "Si"], "host_atoms_well_off_their_sites": 2, "over_the_lowest_form_eV": {"r²SCAN": 0.18}}, {"form": "F", "C": {"height_A": -0.29, "neighbours_A": {"Si": [1.89], "Ni": [1.95, 1.97, 2.06], "Ta": [2.06, 2.17]}, "next_atom_beyond_those_A": 2.68, "Voronoi_volume_A3": 8.5, "Bader_charge_e": -1.87}, "over_the_lowest_form_eV": {"r²SCAN": 0.74}}, {"form": "G", "C": {"height_A": -1.22, "neighbours_A": {"Ni": [1.97, 1.99, 2.01], "Si": [2.01, 2.18, 2.2], "Ta": [2.27]}, "next_atom_beyond_those_A": 3.08, "Voronoi_volume_A3": 8.8, "Bader_charge_e": -1.62}, "atoms_between_sites": ["C", "Ni", "Si"], "host_atoms_well_off_their_sites": 2, "over_the_lowest_form_eV": {"r²SCAN": 1.24}}], "main_hops": [{"hop": 1, "between_forms": ["B", "F"], "atoms_that_move_A": [["C", 2.36]], "C_at_the_top": {"height_A": -0.12, "neighbours_A": {"Ni": [1.83], "Si": [1.91], "Ta": [2.05, 2.05]}, "next_atom_beyond_those_A": 2.32, "Voronoi_volume_A3": 9.7, "Bader_charge_e": -1.92}, "top_over_its_two_ends_eV": {"r²SCAN": [1.39, 0.67]}, "top_over_the_lowest_form_eV": {"r²SCAN": 1.41}}, {"hop": 2, "between_forms": ["D", "A"], "atoms_that_move_A": [["C", 2.49]], "C_at_the_top": {"height_A": -0.29, "neighbours_A": {"Ni": [1.8, 2.1], "Ta": [2.03]}, "next_atom_beyond_those_A": 2.38, "Voronoi_volume_A3": 10.3, "Bader_charge_e": -1.32}, "top_over_its_two_ends_eV": {"r²SCAN": [1.34, 1.48]}, "top_over_the_lowest_form_eV": {"r²SCAN": 1.48}}, {"hop": 3, "between_forms": ["G", "D"], "atoms_that_move_A": [["C", 1.47]], "C_at_the_top": {"height_A": -0.93, "neighbours_A": {"Ni": [1.9, 1.97, 2.36], "Si": [2.01, 2.37, 2.51], "Ta": [2.2]}, "next_atom_beyond_those_A": 3.09, "Voronoi_volume_A3": 9.8, "Bader_charge_e": -1.41}, "top_over_its_two_ends_eV": {"r²SCAN": [0.35, 1.46]}, "top_over_the_lowest_form_eV": {"r²SCAN": 1.6}}, {"hop": 4, "between_forms": ["E", "G"], "atoms_that_move_A": [["C", 2.0]], "C_at_the_top": {"height_A": -1.14, "neighbours_A": {"Ni": [1.88, 1.91], "Si": [1.88]}, "next_atom_beyond_those_A": 2.17, "Voronoi_volume_A3": 9.0, "Bader_charge_e": -1.53}, "top_over_its_two_ends_eV": {"r²SCAN": [1.51, 0.45]}, "top_over_the_lowest_form_eV": {"r²SCAN": 1.69}}], "lowest_route_along_[100]": {"hops_in_a_repeat": 9, "repeat_A": {"[100]": 5.11, "[00-1]": 5.57}, "highest_hop": 4, "migration_barrier_eV": {"r²SCAN": 1.69, "PBEsol": 1.58, "RPBE": 1.55}}, "lowest_route_along_[00-1]": {"hops_in_a_repeat": 9, "repeat_A": {"[100]": 5.11, "[00-1]": 5.57}, "highest_hop": 4, "migration_barrier_eV": {"r²SCAN": 1.69, "PBEsol": 1.58, "RPBE": 1.55}}}], "result": {"in the perfect crystal": {"migration_barrier_eV": {"r²SCAN": 1.02, "PBEsol": 0.94, "RPBE": 0.9}}, "along [100]": {"migration_barrier_eV": {"r²SCAN": 1.69, "PBEsol": 1.58, "RPBE": 1.55}}, "along [00-1]": {"migration_barrier_eV": {"r²SCAN": 1.69, "PBEsol": 1.58, "RPBE": 1.55}}, "segregation_energy_eV_negative_if_bound": {"r²SCAN": -2.41, "PBEsol": -2.44, "RPBE": -2.29}, "easiest_top_over_the_lowest_state_in_the_perfect_crystal_eV": {"r²SCAN": -0.72, "PBEsol": -0.86, "RPBE": -0.74}, "easiest_direction_less_the_perfect_crystal_eV": {"r²SCAN": 0.67, "PBEsol": 0.64, "RPBE": 0.65}, "agreement": "The methods agree on the sign. In r²SCAN, PBEsol and RPBE the migration barrier is higher along the interface. They span 0.03 eV, or 4% of the largest.", "with_the_segregation_energy_counted": {"about": "That difference plus the segregation energy is the change in the activation energy of the flux that this defect carries, while it's dilute and in equilibrium with the perfect crystal. A strongly bound one soon fills its sites, and then gains less. Another defect may carry more.", "easiest_direction_less_the_perfect_crystal_eV": {"r²SCAN": -1.74, "PBEsol": -1.8, "RPBE": -1.63}, "agreement": "The methods agree on the sign. In r²SCAN, PBEsol and RPBE that flux has a lower activation energy along the interface. They span 0.17 eV, or 9% of the largest."}, "log10_rates": {"about": "The common logarithm of (kT/h) exp(−E/kT), per second, with that migration barrier as E. The prefactor is assumed, and entropies and correlation are left out, so it may be off by a few powers of ten. It's for a defect that is already there.", "at_100_C": {"easiest direction": {"r²SCAN": -9.9, "PBEsol": -8.4, "RPBE": -8.0, "spread": 1.9}, "perfect crystal": {"r²SCAN": -0.9, "PBEsol": 0.2, "RPBE": 0.7, "spread": 1.6}}, "at_400_C": {"easiest direction": {"r²SCAN": 0.5, "PBEsol": 1.3, "RPBE": 1.5, "spread": 1.0}, "perfect crystal": {"r²SCAN": 5.5, "PBEsol": 6.1, "RPBE": 6.4, "spread": 0.9}}}}, "structures": {"of": "C as an interstitial, at the interface, relaxed in r²SCAN", "cell_A": [[5.1101, 5.5699, 0.0], [-15.3303, 11.1397, 0.0], [-0.7997, 1.3897, 23.2833]], "interface_at_z_A": 11.64, "symbols": "Ni Ni Si Si Ni Ni Si Si Ni Ni Si Si Ni Ni Si Si Ni Ni Si Si N N N N N N N N N N N N N N N N N N N Ta Ta Ta Ta Ta Ta Ta Ta Ta Ta Ta Ta Ta Ta Ta Ta Ta Ta Ta Ni Ni Si Si Ni Ni Si Si Ni Ni Si Si Ni Ni Si Si Ni Ni Si Si Ni Ni Si Si Ni Ni Si Si Ni Ni Si Si Ni Ni Si Si Ni Ni Si Si Ni Ni Si Si Ni Ni Si Si Ni Ni Si Si Ni Ni Si Si Ni Ni Si Si Ni Ni Si Si Ni Ni Si Si Ni Ni Si Si Ni Ni Si Si Ni Ni Si Si Ni Ni Si Si Ni Ni Si Si Ni Ni Si Si Ni Ni Si Si Ni Ni Si Si Ni Ni Si Si Ni Ni Si Si Ni Ni Si Si Ni Ni Si Si Ni Ni Si Si Ta Ta Ta Ta Ta Ta Ta Ta Ta Ta Ta Ta Ta Ta Ta Ta Ta Ta Ta N N N N N N N N N N N N N N N N N N N Ta Ta Ta Ta Ta Ta Ta Ta Ta Ta Ta Ta Ta Ta Ta Ta Ta Ta Ta N N N N N N N N N N N N N N N N N N N Ta Ta Ta Ta Ta Ta Ta Ta Ta Ta Ta Ta Ta Ta Ta Ta Ta Ta Ta Si Ni Si Ni C", "lowest_form_A": [[-10.76, 12.07, 0.3], [-8.19, 11.13, 0.3], [-11.71, 9.91, 0.24], [-9.8, 7.37, 0.29], [-5.95, 6.6, 0.43], [-3.44, 6.08, 0.47], [-1.8, 9.19, 0.35], [0.85, 8.46, 0.47], [-5.71, 10.78, 0.13], [-3.2, 11.14, 0.43], [-7.12, 8.72, 0.26], [-4.22, 8.34, 0.37], [-1.06, 0.91, 0.33], [-13.41, 11.47, 0.21], [3.2, 4.31, 0.19], [-9.02, 13.52, 0.21], [-0.88, 6.77, 0.41], [1.54, 6.15, 0.25], [-1.73, 4.55, 0.31], [0.64, 2.35, 0.28], [-5.7, 7.11, 19.98], [-7.59, 9.48, 19.95], [-9.49, 11.82, 19.91], [-14.31, 13.85, 19.92], [-0.84, 5.05, 19.95], [-2.75, 7.38, 20.0], [-4.63, 9.77, 19.97], [-6.5, 12.12, 19.93], [-8.41, 14.46, 19.9], [-11.36, 14.15, 19.9], [2.14, 5.36, 19.9], [0.24, 7.67, 19.92], [-1.7, 10.04, 20.0], [-3.56, 12.41, 19.98], [-10.55, 9.18, 19.96], [-12.42, 11.51, 19.92], [-10.29, 16.8, 19.92], [-1.9, 2.44, 19.92], [-3.8, 4.75, 19.96], [-7.13, 6.18, 21.47], [-8.93, 8.51, 21.47], [-10.82, 10.84, 21.45], [-0.34, 1.74, 21.38], [-2.15, 4.12, 21.47], [-4.14, 6.35, 21.45], [-5.99, 8.78, 21.41], [-7.9, 11.2, 21.33], [-9.77, 13.47, 21.33], [-12.71, 13.13, 21.35], [0.82, 4.39, 21.36], [-1.12, 6.74, 21.42], [-3.07, 9.08, 21.47], [-4.95, 11.44, 21.41], [-6.84, 13.78, 21.36], [-8.74, 16.13, 21.38], [-11.6, 15.77, 21.41], [1.86, 7.04, 21.32], [-0.09, 9.3, 21.38], [-8.21, 14.82, 1.86], [-10.77, 8.61, 1.96], [-12.5, 12.71, 1.82], [-9.84, 10.74, 1.91], [-3.18, 9.29, 2.26], [-0.65, 8.69, 2.22], [-7.46, 6.94, 2.13], [-4.98, 5.37, 2.1], [-8.23, 9.19, 2.19], [-5.76, 8.58, 2.13], [-7.13, 12.45, 1.81], [-4.85, 10.77, 2.18], [1.79, 3.71, 1.89], [-10.79, 14.22, 1.73], [2.63, 7.22, 1.94], [-9.94, 16.36, 1.74], [-3.24, 3.89, 2.14], [-0.77, 3.14, 1.94], [-2.34, 7.16, 2.15], [0.15, 5.33, 1.92], [-10.89, 12.09, 3.48], [-8.35, 11.4, 3.62], [-11.77, 9.89, 3.57], [-9.29, 7.96, 3.72], [-5.87, 6.52, 3.88], [-3.3, 5.87, 3.78], [-1.58, 9.91, 3.88], [0.96, 8.07, 3.77], [-5.85, 12.04, 3.76], [-3.31, 11.36, 3.85], [-6.71, 9.83, 3.79], [-4.21, 8.04, 3.85], [-0.74, 0.93, 3.43], [-13.48, 11.38, 3.5], [3.51, 4.3, 3.44], [-9.21, 13.59, 3.49], [-0.71, 6.56, 3.74], [1.82, 5.85, 3.59], [-1.57, 4.4, 3.68], [0.96, 2.42, 3.53], [-8.3, 14.87, 5.21], [-10.89, 8.62, 5.34], [-12.5, 12.66, 5.16], [-10.01, 10.81, 5.22], [-3.22, 9.28, 5.5], [-0.6, 8.64, 5.5], [-7.5, 7.09, 5.5], [-4.82, 5.23, 5.47], [-8.36, 9.26, 5.36], [-5.8, 8.59, 5.53], [-7.48, 12.7, 5.29], [-4.97, 10.74, 5.46], [1.97, 3.71, 5.19], [-10.84, 14.19, 5.14], [2.87, 7.12, 5.2], [-9.98, 16.38, 5.12], [-3.12, 3.75, 5.38], [-0.57, 3.06, 5.22], [-2.3, 7.14, 5.42], [0.31, 5.24, 5.3], [-10.96, 12.07, 6.92], [-8.48, 11.43, 6.9], [-11.81, 9.88, 6.98], [-9.39, 7.97, 7.07], [-5.8, 6.48, 7.09], [-3.16, 5.84, 7.11], [-1.61, 9.86, 7.21], [1.15, 8.01, 7.02], [-5.98, 12.05, 7.05], [-3.4, 11.3, 7.09], [-6.96, 9.76, 7.21], [-4.16, 8.0, 7.19], [-0.66, 0.94, 6.81], [-13.48, 11.41, 6.83], [-11.76, 15.4, 6.87], [-9.32, 13.64, 6.88], [-0.59, 6.53, 6.98], [1.96, 5.83, 6.88], [-1.44, 4.36, 6.96], [1.0, 2.48, 6.9], [-8.33, 14.92, 8.54], [-11.03, 8.61, 8.78], [-12.54, 12.62, 8.56], [-9.94, 10.82, 8.61], [-3.28, 9.33, 8.78], [-0.33, 8.56, 8.63], [-7.42, 6.88, 8.65], [-4.73, 5.18, 8.69], [-8.48, 8.94, 8.88], [-5.83, 8.5, 8.86], [-7.66, 12.7, 8.61], [-5.14, 10.75, 8.66], [2.01, 3.68, 8.54], [-10.83, 14.19, 8.6], [3.03, 7.0, 8.57], [-10.01, 16.43, 8.46], [-2.95, 3.72, 8.65], [-0.48, 3.18, 8.62], [-2.11, 7.16, 8.68], [0.5, 5.35, 8.63], [-11.12, 12.16, 10.36], [-6.47, 11.9, 10.5], [-12.07, 9.95, 10.52], [-9.86, 7.68, 10.58], [-5.5, 6.14, 10.59], [-2.89, 5.84, 10.41], [-2.5, 10.52, 10.66], [1.06, 8.61, 10.55], [-4.86, 10.01, 10.72], [-2.54, 12.92, 10.76], [-7.25, 9.7, 10.66], [-4.15, 7.94, 10.6], [-1.84, 2.41, 10.6], [-13.68, 11.49, 10.19], [-12.08, 14.58, 10.49], [-8.82, 12.17, 10.64], [-0.12, 6.64, 10.41], [2.17, 5.6, 10.39], [-0.98, 4.53, 10.51], [0.85, 2.61, 10.47], [-7.05, 6.17, 12.91], [-8.83, 8.57, 12.82], [-10.82, 10.92, 12.77], [-0.37, 1.76, 12.76], [-2.33, 4.1, 12.71], [-4.15, 6.39, 12.83], [-5.96, 8.77, 12.78], [-7.83, 11.18, 12.79], [-9.76, 13.49, 12.73], [-12.75, 13.18, 12.63], [0.7, 4.41, 12.65], [-1.23, 6.69, 12.72], [-3.09, 9.12, 12.83], [-4.88, 11.48, 12.76], [-6.71, 13.8, 12.66], [-13.8, 10.52, 12.69], [-11.68, 15.83, 12.73], [1.77, 7.0, 12.68], [-0.22, 9.36, 12.78], [-5.7, 7.12, 14.3], [-7.54, 9.49, 14.26], [-9.44, 11.82, 14.22], [1.0, 2.73, 14.16], [-0.9, 5.05, 14.17], [-2.77, 7.41, 14.25], [-4.65, 9.79, 14.24], [-6.47, 12.13, 14.2], [-8.36, 14.46, 14.16], [-11.38, 14.16, 14.16], [2.07, 5.36, 14.15], [0.16, 7.69, 14.18], [-1.7, 10.05, 14.29], [-8.64, 6.86, 14.26], [-10.52, 9.2, 14.19], [-12.44, 11.52, 14.16], [-10.28, 16.8, 14.17], [-1.97, 2.42, 14.17], [-3.88, 4.76, 14.25], [-7.06, 6.15, 15.71], [-8.93, 8.51, 15.66], [-10.82, 10.85, 15.62], [-0.34, 1.74, 15.6], [-2.23, 4.08, 15.62], [-4.11, 6.43, 15.69], [-5.98, 8.79, 15.68], [-7.85, 11.15, 15.64], [-9.74, 13.49, 15.6], [-12.71, 13.18, 15.58], [0.73, 4.38, 15.58], [-1.16, 6.72, 15.63], [-3.03, 9.07, 15.69], [-4.9, 11.44, 15.66], [-6.78, 13.79, 15.6], [-8.67, 16.12, 15.6], [-11.64, 15.82, 15.6], [1.8, 7.02, 15.59], [-0.08, 9.35, 15.66], [-5.71, 7.12, 17.13], [-7.58, 9.48, 17.1], [-9.47, 11.82, 17.06], [-14.32, 13.87, 17.04], [-0.87, 5.06, 17.06], [-2.75, 7.4, 17.12], [-4.63, 9.77, 17.11], [-6.51, 12.13, 17.07], [-8.39, 14.46, 17.04], [-11.36, 14.16, 17.03], [2.09, 5.36, 17.03], [0.2, 7.69, 17.07], [-1.68, 10.04, 17.13], [-3.55, 12.41, 17.12], [-10.55, 9.19, 17.07], [-12.43, 11.52, 17.04], [-10.28, 16.79, 17.04], [-1.95, 2.43, 17.05], [-3.83, 4.76, 17.1], [-7.06, 6.14, 18.58], [-8.94, 8.5, 18.55], [-10.83, 10.84, 18.52], [-0.33, 1.75, 18.49], [-2.21, 4.08, 18.53], [-4.1, 6.42, 18.56], [-5.98, 8.78, 18.55], [-7.86, 11.14, 18.51], [-9.75, 13.48, 18.48], [-12.71, 13.18, 18.48], [0.75, 4.38, 18.49], [-1.14, 6.71, 18.53], [-3.02, 9.06, 18.57], [-4.9, 11.43, 18.54], [-6.79, 13.78, 18.5], [-8.67, 16.11, 18.49], [-11.63, 15.82, 18.49], [1.83, 7.02, 18.48], [-0.06, 9.35, 18.54], [4.43, 5.98, 10.58], [-9.76, 9.98, 10.72], [-9.49, 14.73, 10.49], [-1.89, 8.26, 10.64], [-4.17, 4.8, 11.36]], "top_of_the_easiest_route_A": [[-10.76, 12.07, 0.3], [-8.19, 11.13, 0.3], [-11.71, 9.91, 0.24], [-9.8, 7.37, 0.29], [-5.95, 6.6, 0.43], [-3.44, 6.08, 0.47], [-1.8, 9.19, 0.35], [0.85, 8.46, 0.47], [-5.71, 10.78, 0.13], [-3.2, 11.14, 0.43], [-7.12, 8.72, 0.26], [-4.22, 8.34, 0.37], [-1.06, 0.91, 0.33], [-13.41, 11.47, 0.21], [3.2, 4.31, 0.19], [-9.02, 13.52, 0.21], [-0.88, 6.77, 0.41], [1.54, 6.15, 0.25], [-1.73, 4.55, 0.31], [0.64, 2.35, 0.28], [-5.7, 7.11, 19.98], [-7.59, 9.48, 19.95], [-9.49, 11.82, 19.91], [-14.31, 13.85, 19.92], [-0.84, 5.05, 19.95], [-2.75, 7.38, 20.0], [-4.63, 9.77, 19.97], [-6.5, 12.12, 19.93], [-8.41, 14.46, 19.9], [-11.36, 14.15, 19.9], [2.14, 5.36, 19.9], [0.24, 7.67, 19.92], [-1.7, 10.04, 20.0], [-3.56, 12.41, 19.98], [-10.55, 9.18, 19.96], [-12.42, 11.51, 19.92], [-10.29, 16.8, 19.92], [-1.9, 2.44, 19.92], [-3.8, 4.75, 19.96], [-7.13, 6.18, 21.47], [-8.93, 8.51, 21.47], [-10.82, 10.84, 21.45], [-0.34, 1.74, 21.38], [-2.15, 4.12, 21.47], [-4.14, 6.35, 21.45], [-5.99, 8.78, 21.41], [-7.9, 11.2, 21.33], [-9.77, 13.47, 21.33], [-12.71, 13.13, 21.35], [0.82, 4.39, 21.36], [-1.12, 6.74, 21.42], [-3.07, 9.08, 21.47], [-4.95, 11.44, 21.41], [-6.84, 13.78, 21.36], [-8.74, 16.13, 21.38], [-11.6, 15.77, 21.41], [1.86, 7.04, 21.32], [-0.09, 9.3, 21.38], [-8.21, 14.83, 1.85], [-10.77, 8.62, 1.96], [-12.5, 12.71, 1.82], [-9.85, 10.74, 1.91], [-3.19, 9.28, 2.26], [-0.65, 8.69, 2.22], [-7.47, 6.94, 2.12], [-4.98, 5.36, 2.09], [-8.24, 9.18, 2.19], [-5.76, 8.58, 2.13], [-7.11, 12.44, 1.8], [-4.86, 10.76, 2.18], [1.79, 3.71, 1.89], [-10.79, 14.22, 1.74], [2.63, 7.22, 1.94], [-9.94, 16.37, 1.74], [-3.24, 3.89, 2.14], [-0.77, 3.14, 1.94], [-2.35, 7.15, 2.15], [0.15, 5.33, 1.92], [-10.9, 12.09, 3.48], [-8.35, 11.4, 3.61], [-11.78, 9.9, 3.57], [-9.3, 7.94, 3.72], [-5.88, 6.5, 3.87], [-3.31, 5.86, 3.79], [-1.6, 9.9, 3.87], [0.97, 8.07, 3.77], [-5.86, 12.03, 3.77], [-3.33, 11.35, 3.85], [-6.72, 9.82, 3.8], [-4.22, 8.02, 3.85], [-0.74, 0.94, 3.44], [-13.48, 11.4, 3.5], [3.5, 4.31, 3.44], [-9.21, 13.6, 3.49], [-0.72, 6.56, 3.74], [1.82, 5.86, 3.6], [-1.57, 4.41, 3.69], [0.96, 2.43, 3.54], [-8.3, 14.89, 5.2], [-10.89, 8.62, 5.33], [-12.5, 12.68, 5.16], [-10.01, 10.81, 5.22], [-3.24, 9.26, 5.5], [-0.62, 8.62, 5.47], [-7.51, 7.06, 5.51], [-4.86, 5.2, 5.46], [-8.37, 9.24, 5.36], [-5.83, 8.57, 5.54], [-7.49, 12.71, 5.28], [-4.99, 10.72, 5.46], [1.96, 3.73, 5.2], [-10.84, 14.2, 5.14], [2.86, 7.13, 5.21], [-9.98, 16.39, 5.12], [-3.13, 3.75, 5.38], [-0.57, 3.07, 5.22], [-2.31, 7.12, 5.42], [0.31, 5.27, 5.32], [-10.96, 12.08, 6.91], [-8.49, 11.44, 6.88], [-11.81, 9.9, 6.97], [-9.39, 7.95, 7.06], [-5.83, 6.41, 7.13], [-3.2, 5.8, 7.05], [-1.65, 9.8, 7.22], [1.14, 8.03, 7.05], [-5.99, 12.04, 7.03], [-3.42, 11.27, 7.11], [-7.0, 9.76, 7.19], [-4.2, 7.96, 7.17], [-0.65, 0.96, 6.8], [-13.48, 11.44, 6.83], [-11.76, 15.42, 6.86], [-9.31, 13.65, 6.87], [-0.6, 6.55, 7.02], [1.97, 5.86, 6.91], [-1.41, 4.37, 6.94], [0.98, 2.53, 6.93], [-8.32, 14.92, 8.53], [-11.03, 8.61, 8.74], [-12.54, 12.66, 8.56], [-9.94, 10.82, 8.6], [-3.36, 9.26, 8.81], [-0.42, 8.48, 8.7], [-7.46, 6.84, 8.67], [-4.73, 5.13, 8.74], [-8.5, 8.92, 8.88], [-5.89, 8.49, 8.82], [-7.66, 12.69, 8.6], [-5.17, 10.74, 8.67], [2.03, 3.74, 8.57], [-10.82, 14.22, 8.59], [3.08, 7.08, 8.59], [-10.0, 16.44, 8.44], [-2.9, 3.76, 8.62], [-0.42, 3.33, 8.68], [-2.26, 7.09, 8.66], [0.56, 5.49, 8.75], [-11.11, 12.16, 10.35], [-6.47, 11.88, 10.49], [-12.06, 9.93, 10.51], [-9.89, 7.68, 10.57], [-5.63, 6.0, 10.61], [-3.08, 5.74, 10.4], [-2.65, 10.54, 10.68], [1.46, 8.94, 10.71], [-4.93, 9.94, 10.71], [-2.59, 12.91, 10.78], [-7.29, 9.68, 10.66], [-4.31, 7.82, 10.58], [-1.63, 2.47, 10.64], [-13.64, 11.48, 10.16], [-12.05, 14.59, 10.5], [-8.82, 12.17, 10.64], [0.14, 6.85, 10.6], [2.29, 5.66, 10.42], [-1.03, 4.78, 10.53], [0.9, 2.58, 10.47], [-7.06, 6.12, 12.9], [-8.84, 8.57, 12.82], [-10.82, 10.92, 12.77], [-0.34, 1.77, 12.8], [-2.27, 4.11, 12.78], [-4.12, 6.38, 12.8], [-5.98, 8.75, 12.78], [-7.84, 11.17, 12.79], [-9.75, 13.49, 12.72], [-12.73, 13.19, 12.63], [0.73, 4.42, 12.66], [-1.21, 6.68, 12.75], [-3.13, 9.1, 12.82], [-4.89, 11.48, 12.74], [-6.71, 13.8, 12.66], [-13.8, 10.53, 12.69], [-11.65, 15.85, 12.74], [1.81, 7.02, 12.7], [-0.2, 9.34, 12.65], [-5.7, 7.1, 14.28], [-7.55, 9.48, 14.26], [-9.44, 11.83, 14.21], [1.02, 2.74, 14.18], [-0.87, 5.06, 14.2], [-2.78, 7.4, 14.24], [-4.65, 9.78, 14.24], [-6.47, 12.13, 14.2], [-8.36, 14.47, 14.16], [-11.37, 14.16, 14.16], [2.09, 5.38, 14.16], [0.18, 7.7, 14.17], [-1.7, 10.03, 14.26], [-8.65, 6.85, 14.26], [-10.52, 9.2, 14.19], [-12.43, 11.52, 14.16], [-10.27, 16.8, 14.19], [-1.94, 2.42, 14.2], [-3.87, 4.75, 14.22], [-7.06, 6.14, 15.7], [-8.93, 8.5, 15.66], [-10.82, 10.85, 15.62], [-0.33, 1.75, 15.62], [-2.22, 4.08, 15.64], [-4.11, 6.42, 15.67], [-5.98, 8.79, 15.67], [-7.85, 11.15, 15.64], [-9.74, 13.49, 15.6], [-12.7, 13.18, 15.59], [0.74, 4.39, 15.59], [-1.15, 6.72, 15.63], [-3.03, 9.06, 15.68], [-4.9, 11.44, 15.66], [-6.77, 13.78, 15.6], [-8.66, 16.12, 15.6], [-11.63, 15.82, 15.61], [1.81, 7.02, 15.6], [-0.07, 9.35, 15.64], [-5.7, 7.12, 17.12], [-7.58, 9.48, 17.1], [-9.47, 11.82, 17.06], [-14.31, 13.87, 17.05], [-0.86, 5.06, 17.07], [-2.75, 7.4, 17.11], [-4.63, 9.76, 17.11], [-6.5, 12.12, 17.07], [-8.39, 14.46, 17.04], [-11.35, 14.16, 17.04], [2.09, 5.36, 17.04], [0.21, 7.7, 17.07], [-1.68, 10.04, 17.12], [-3.55, 12.41, 17.11], [-10.55, 9.19, 17.07], [-12.43, 11.52, 17.05], [-10.27, 16.79, 17.05], [-1.94, 2.43, 17.06], [-3.83, 4.76, 17.09], [-7.06, 6.14, 18.57], [-8.94, 8.5, 18.55], [-10.82, 10.84, 18.52], [-0.33, 1.75, 18.5], [-2.21, 4.08, 18.53], [-4.1, 6.42, 18.56], [-5.98, 8.78, 18.55], [-7.86, 11.14, 18.5], [-9.75, 13.48, 18.48], [-12.7, 13.18, 18.48], [0.75, 4.38, 18.5], [-1.14, 6.72, 18.53], [-3.02, 9.06, 18.57], [-4.9, 11.43, 18.54], [-6.79, 13.78, 18.5], [-8.67, 16.11, 18.49], [-11.62, 15.82, 18.49], [1.83, 7.02, 18.49], [-0.06, 9.35, 18.53], [4.53, 5.98, 10.6], [-9.76, 9.98, 10.71], [-9.46, 14.71, 10.48], [-1.99, 8.12, 10.66], [-5.51, 3.54, 10.5]]}, "notes_on_the_results": {"doubts": ["For C as an interstitial, at the interface: its lowest form also has Ni and Si of the clean cell over 0.7 Å from any site, as when the guest pushes an atom aside or takes its place, or the other material flexes."]}, "run_times": ["search for forms and paths on the learned potential PET-MAD (278 atoms): 18,630 s on 16 vCPUs (AMD EPYC).", "r²SCAN relaxations of forms, paths and saddles in the DFT code, 11 runs (278 atoms): 19 to 242 s each on one H100.", "force constants on the learned potential PET-MAD, from which DFT's optimiser starts, 9 runs (278 atoms): 91 to 483 s each on 8 vCPUs (AMD EPYC, Intel Xeon).", "search for forms and paths on the learned potential PET-MAD, 16 runs (97 to 278 atoms): 2 to 4,278 s each on 8 vCPUs (AMD EPYC, Intel Xeon).", "r²SCAN single point, with a search for lower electronic states, in the DFT code, 11 runs (278 atoms): 89 to 98 s each on one H100.", "PBEsol stresses of the perfect crystal, for its lattice, in the DFT code (8 atoms): 54 s on 16 vCPUs (AMD EPYC).", "PBEsol single point, with a search for lower electronic states, in the DFT code, 3 runs (278 atoms): 43 to 47 s each on one H100.", "RPBE stresses of the perfect crystal, for its lattice, in the DFT code (8 atoms): 49 s on 16 vCPUs (AMD EPYC).", "RPBE single point, with a search for lower electronic states, in the DFT code, 3 runs (278 atoms): 45 to 50 s each on one H100.", "r²SCAN single point, with a search for lower electronic states, in the DFT code (277 atoms): 94 s on one H200.", "PBEsol single point, with a search for lower electronic states, in the DFT code (277 atoms): 47 s on one H200.", "RPBE single point, with a search for lower electronic states, in the DFT code (277 atoms): 54 s on one H200.", "r²SCAN relaxations of forms, paths and saddles in the DFT code, 14 runs (97 atoms): 137 to 1,689 s each on 8 vCPUs (AMD EPYC 9755).", "r²SCAN single point, with a search for lower electronic states, in the DFT code, 6 runs (96 to 97 atoms): 525 to 744 s each on 8 vCPUs (AMD EPYC, AMD EPYC 9755).", "PBEsol single point, with a search for lower electronic states, in the DFT code, 3 runs (96 to 97 atoms): 325 to 386 s each on 8 vCPUs (AMD EPYC, AMD EPYC 9755).", "RPBE single point, with a search for lower electronic states, in the DFT code, 3 runs (96 to 97 atoms): 321 to 425 s each on 8 vCPUs (AMD EPYC, AMD EPYC 9755)."]}